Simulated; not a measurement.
{"formula": "Sc2S3", "space_group": "Fddd", "property": "doping limits", "method": {"name": "r²SCAN supercells of the charged native defects, at one k-point, corrected for their size, and set against HSE06's band edges", "program": "VASP 6.6.1, with our DFT code for the band edges and the permittivity, and pydefect 0.10.1 for the correction", "known_error": "Where two crystals' limits differed by 0.75 eV or more, the one with the lower value had reached the higher measured carrier density in 26 of 26 p-type pairs, mostly against three oxides, and 36 of 47 n-type ones, and in wide gaps the limits can be too hopeful by 0.7 eV or more."}, "notes": ["The limits are from vacancies of Sc and S; interstitial Sc and S; the antisites S on Sc and Sc on S. Net charges are in brackets, with any spin. With its electrons paired, each is taken at its usual charges, or, if it has none, at growing charges of both signs, up to one that is too great for it, and beyond 4 only as far as its ions' full charges lead. Unpaired electrons are tried where one of those states has a level for them. A listed state needn't be the defect's stable one anywhere in the gap, and at a high charge may include carriers that the host traps beside it. The supercell has 60 atoms, and its images lie 10.4 Å apart. There, at one mean-value k-point, away from Γ, VASP relaxed 56 defect structures with PBEsol, and then, with r²SCAN, each defect's best at each charge that it held. A relaxation stops, often at its first step in the second functional, once it is predicted to gain under 4 meV more in the first or 8 meV in the second, and that gain is counted. One that runs out of steps may have up to 50 meV left. The size correction (after Kumagai and Oba) uses a static permittivity of 19 to 20 by axis.", "A limit is the Fermi level at which the first of these native defects costs nothing, and says nothing of whether a dopant dissolves or is shallow.", "The remaining notes are on the crystal's structure and ground state.", "The gap in r²SCAN is typically 20 to 30% too narrow, by our tests."], "caution": "Some of these results are doubtful; see the notes after them.", "values": {"host_band_gap_eV": 1.99, "p_type_limit_above_valence_band_eV": 0.7, "n_type_limit_below_conduction_band_eV": -0.72, "growth_for_these_limits": "the best for each doping"}, "structure": {"origin_choice": 2, "cell": {"a": 7.414, "b": 10.418, "c": 22.121}, "sites": [["Sc", "16g", 0.125, 0.125, 0.0414], ["Sc", "16g", 0.125, 0.125, 0.3775], ["S", "16e", 0.3654, 0.125, 0.125], ["S", "32h", 0.1166, 0.3702, 0.2056]], "relaxed_in": "r²SCAN", "starting_structure": "a calculated one from the Materials Project"}, "ground_state": {"method": "r²SCAN", "program": "our DFT code", "energy_above_hull_meV_per_atom": 0, "magnetic_order": "none"}, "notes_on_the_results": {"notes": ["Aligned by the mean electrostatic potential, HSE06's valence-band top lies 0.31 eV below r²SCAN's, and its conduction-band bottom 0.29 eV above r²SCAN's, whose gap is 1.39 eV with the supercell's settings. The chemical potentials are bounded by the crystal's competing phases, calculated in our DFT code with r²SCAN at 0 K. Any lower form of its own formula is ignored.", "p-type limit: 0.70 eV, counted from the valence-band top into the gap. With the Fermi level there, interstitial Sc (3+) costs nothing. This is in the growth that favours p-type doping most, with chemical potentials, counted from the elements at 0 K, of −5.49 eV for Sc and 0.00 eV for S, in equilibrium with elemental S.", "In that growth, with the Fermi level at the valence-band top, the formation energies, in the order in which the donors would pin it, are −2.11 eV for interstitial Sc (3+), −0.27 eV for interstitial Sc (2+, spin 1/2), 0.24 eV for Sc on S (5+), 1.00 eV for Sc on S (4+, spin 1/2), 0.64 eV for the S vacancy (2+), 2.35 eV for Sc on S (3+) and 0.91 eV for S on Sc (+). Interstitial Sc (3+) has 6 S at 2.58 to 2.60 Å.", "n-type limit: −0.72 eV, counted from the conduction-band bottom into the gap, and so inside the band. Only with the Fermi level there would the Sc vacancy (3−) cost nothing. This is in the growth that favours n-type doping most, with chemical potentials, counted from the elements at 0 K, of −2.62 eV for Sc and −1.92 eV for S, in equilibrium with solid Sc₃S₄ (structure by analogy). The limit depends on how stable solid Sc₃S₄ really is, for which only a predicted structure was used.", "In that growth, with the Fermi level at the conduction-band bottom, the formation energies, in the order in which the acceptors would pin it, are 2.16 eV for the Sc vacancy (3−), 5.21 eV for S on Sc (3−), 3.77 eV for the Sc vacancy (2−, spin 1/2), 5.91 eV for S on Sc (2−, spin 1/2), 6.13 eV for interstitial S (2−) and 6.28 eV for S on Sc (−). Around the Sc vacancy (3−), its 6 nearest S (at first 2.57 to 2.61 Å away) move about 0.1 Å outwards.", "S on Sc (3+) and S on Sc (2+) are left out, since each doesn't hold that charge here, and takes electrons from the valence band or from distant atoms. Sc on S (+), the S vacancy (2−), the S vacancy (−), interstitial S (−), S on Sc (5−), S on Sc (4−) and Sc on S (−) are left out, since each doesn't hold that charge here, and gives electrons to the conduction band or to distant atoms. Whether a defect holds a charge was tested only in PBEsol or r²SCAN, so a state that is left out might be held with the Fermi level between r²SCAN's band edge and HSE06's. The n-type limit lies beyond r²SCAN's own band edge, so such a state could pin the Fermi level sooner. A hole or an electron in a wide orbital that is made of a band's own states is taken to move with that band's edge from r²SCAN to HSE06. The formation energies above include that change, which is 0.29 eV for interstitial Sc (2+, spin 1/2) and 0.31 eV for the Sc vacancy (2−, spin 1/2). Far inside a band, a charge state that wasn't calculated can form first. So may one that the defect doesn't hold at the band's edge. Such a limit can therefore be too hopeful, by up to about 1 eV."]}, "run_times": {"this_property": ["Our DFT code, r²SCAN single point (20 atoms, 24 k-points): 10 s on 4 vCPUs (AMD EPYC).", "Our DFT code, HSE06 single point (20 atoms, 48 k-points): 1.7 min on 32 vCPUs (AMD EPYC).", "Our DFT code, r²SCAN single point with band energies (20 atoms, 63 k-points, bands at 4 k-points): 13 s on 4 vCPUs (AMD EPYC).", "Our DFT code, r²SCAN DFPT Γ-point phonons, permittivity and Born charges with their ground state (20 atoms, 48 k-points, further k-points of its own for the field's response): 70 s on 16 vCPUs (AMD EPYC).", "pydefect, finite-size charge corrections, 69 runs: 2 to 4 s each on 4 vCPUs (AMD EPYC), summing to 2.6 min.", "Its runs, timed or not, include those on the perfect crystal, and any on an element, but not those behind its hull of competing phases."]}}